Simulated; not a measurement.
{"formula": "NaOsO4", "space_group": "I4_1/a", "property": "band gap", "method": {"name": "HSE06, without phonons or spin–orbit coupling", "program": "dft", "known_error": "We have no test on such magnets, and in our tests on 44 magnetic insulators of 3d metals HSE06 missed the measured gap by 0.7 eV on average."}, "notes": ["In our tests on eight semiconductors of Ru or Ir, HSE06's gaps were 0.3 eV wider than measured on average, and r²SCAN's were the nearer in six.", "HSE06's band edges were sought on its k-mesh, at points where the ground state's bands lie at or near their edges, and where its own levels pointed to a narrower gap. So a place that symmetry doesn't fix is usually taken from those bands, and is only rough.", "Spin–orbit coupling, which is left out, may change this gap.", "An atomic sphere holds only a third to three quarters of a 4d or 5d ion's spin.", "Coordinates of k are in the reciprocal axes of the conventional cell.", "The remaining notes are on the crystal's structure and ground state.", "r²SCAN can choose the wrong magnetic order, or give one to a crystal that really has none."], "caution": "Some of these results are doubtful; see the notes after them.", "values": {"band_gap_eV": 1.65, "gap_type": "indirect", "valence_top_at": "zone-boundary point k = (0.5, 0.5, 0)", "conduction_bottom_at": "Γ", "least_direct_gap_eV": 2.02, "least_direct_gap_at": "near k = (0.3, 0.19, 0.07)", "band_gap_with_spin_orbit_eV": null, "sizes_of_the_largest_moments_within_atomic_spheres_μB": {"Os": 0.31}}, "structure": {"origin_choice": 2, "cell": {"a": 5.262, "c": 11.786}, "sites": [["Na", "4a", 0, 0.25, 0.125], ["Os", "4b", 0, 0.25, 0.625], ["O", "16f", 0.1545, 0.01, 0.7001]], "relaxed_in": "r²SCAN", "starting_structure": "a calculated one, made by putting other elements into a structure from the Materials Project or the Crystallography Open Database and relaxing it with the learned potential PET-OMat"}, "ground_state": {"method": "r²SCAN", "program": "dft", "energy_above_hull_meV_per_atom": 0, "band_gap_eV": 0.4, "band_gap_with_spin_orbit_eV": 0.4, "magnetic_order": "antiferromagnetic"}, "notes_on_the_results": {"notes": ["HSE06 can hold up moments and open a false gap in a compound of a 4d or 5d metal that is really a metal, as many ruthenates and molybdates are.", "HSE06 with spin–orbit coupling isn't set up here for magnets. The change that the coupling makes in r²SCAN would leave a gap of 1.65 eV, but what it does to this partly filled shell there needn't hold in HSE06."]}, "run_times": {"this_property": ["HSE06 single point with band energies (12 atoms, 4×4×4 k-mesh, bands at 1 k-point, spin-polarised): 27 s on 16 vCPUs (Intel Xeon)."]}}